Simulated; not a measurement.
{"formula": "HfCuSn2", "space_group": "P4/nmm", "property": "plasma frequency and Fermi velocity", "method": {"name": "r²SCAN", "program": "The DFT code and BoltzTraP2 26.3.1", "known_error": "In our tests on 28 metals, its plasma frequencies missed the measured ones by 13% in the median and were mostly too high, most of all in the magnets Fe and FeSn, at 1.7 and 2.6 times the measured."}, "notes": ["BoltzTraP2 interpolated the bands from 798 irreducible k-points. The sums over the Fermi surface are at 300 K, without spin–orbit coupling. The plasma frequency is Drude's, unscreened. All electrons are taken to have one mean free path λ, which isn't calculated. Correlations that make electrons heavier are left out.", "The remaining notes are on the crystal's structure and ground state.", "r²SCAN puts grey tin, the reference for Sn, about 0.1 eV per atom too far below white tin, the metal (against the real difference in Mehl et al., arXiv:2010.07168). So a metal's formation energy can be about 0.1 eV too high for each Sn atom, as our fit to measured intermetallics also finds, with a wide scatter. That changes its energy above the hull only where elemental Sn is a competing phase."], "values": {"plasma_frequency_eV": 4.66, "rms_fermi_velocity_1e5_m_per_s": 5.99, "resistivity_times_mean_free_path_1e-16_ohm_m2": 14.5, "lowest_plasma_frequency_eV": 3.82, "highest_plasma_frequency_eV": 5.02, "resistivity_times_mean_free_path_along_best_axis_1e-16_ohm_m2": 12.9, "resistivity_times_mean_free_path_along_worst_axis_1e-16_ohm_m2": 19.3}, "structure": {"origin_choice": 2, "cell": {"a": 4.153, "c": 9.149}, "sites": [["Hf", "2c", 0.25, 0.25, 0.2479], ["Cu", "2a", 0.75, 0.25, 0], ["Sn", "2b", 0.75, 0.25, 0.5], ["Sn", "2c", 0.25, 0.25, 0.8263]], "relaxed_in": "r²SCAN", "starting_structure": "a guess, made by putting other elements into another crystal's structure, and relaxing or resizing it with learned potentials"}, "ground_state": {"method": "r²SCAN", "program": "dft", "energy_above_hull_meV_per_atom": 22, "magnetic_order": "none"}, "notes_on_the_results": {"notes": ["The plasma frequency is 5.02 eV in the ab plane and 3.82 along c, with a root mean square of 4.66. On their own k-mesh, these sums have 0.46 states per eV and atom at the Fermi level.", "The resistivity times λ is 12.9 × 10⁻¹⁶ Ω m² in the ab plane and 19.3 along c, with a harmonic mean of 14.5."]}, "run_times": {"this_property": ["r²SCAN single point with band energies, 2 runs (8 atoms, 294 k-points): 11 s (bands at 60 k-points) and 11 s (bands at 126 k-points) on 4 vCPUs (AMD EPYC).", "r²SCAN single point with band energies, 5 runs (8 atoms, 294 k-points): from 10 s (bands at 312 k-points) to 18 s (bands at 798 k-points) on 16 vCPUs (AMD EPYC), summing to 73 s.", "BoltzTraP2, band interpolation and Boltzmann transport, 4 runs (8 atoms): from 3 s (4 bands, 60 irreducible k-points) to 6 s (5 bands, 798 irreducible k-points) on 4 vCPUs (AMD EPYC), summing to 18 s.", "Together these used 22 vCPU-minutes."]}}